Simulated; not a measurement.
{"formula": "LaMoN3", "space_group": "Pm", "property": "Bader charges", "method": {"name": "r²SCAN, with Bader's analysis of the density", "program": "our DFT code", "known_error": "In our tests on over 100 crystals, our DFT code's and VASP's mean charges of an element differed by 0.01 e in the median, and by about 0.3 e at most, in perchlorates, where our DFT code's match a calculation with all the electrons."}, "notes": ["Sites are numbered by element in the order of the structure's list, and are given only where an element's atoms differ by 0.05 e or more.", "A Bader charge is not an oxidation state: in a salt it's usually smaller, and in an alloy it also counts how the atoms share the space.", "Our own script averages the atoms' charges, and gives any maximum of the density on a bond between two like atoms of a non-metal or metalloid to those atoms."], "caution": "The crystal's structure or ground state is in some doubt; see the notes after the results.", "values": {"mean_charges_e": {"La": 2.0, "Mo": 2.29, "N": -1.43}, "charges_of_unlike_sites_e": {"N1": -1.48, "N2": -1.48, "N3": -1.46, "N4": -1.37, "N5": -1.36, "N6": -1.43}, "mean_basin_volumes_Å3": {"La": 18.4, "Mo": 10.0, "N": 13.0}}, "structure": {"cell": {"a": 5.812, "b": 3.885, "c": 6.004, "beta": 95.61}, "sites": [["La", "1a", 0, 0, 0], ["La", "1a", 0.4703, 0, 0.5178], ["Mo", "1b", -0.0046, 0.5, 0.4954], ["Mo", "1b", 0.5189, 0.5, 0.0073], ["N", "1a", 0.032, 0, 0.4168], ["N", "1a", 0.5366, 0, 0.9291], ["N", "1b", 0.2478, 0.5, 0.7153], ["N", "1b", 0.3307, 0.5, 0.2221], ["N", "1b", 0.7553, 0.5, 0.6546], ["N", "1b", 0.8168, 0.5, 0.1545]], "relaxed_in": "r²SCAN", "starting_structure": "a calculated one from the Alexandria database"}, "ground_state": {"method": "r²SCAN", "program": "our DFT code", "energy_above_hull_meV_per_atom": 12, "magnetic_order": "none"}, "notes_on_the_results": {"notes": ["The remaining notes are on the crystal's structure and ground state.", "The crystal lies 12 meV per atom above another structure of this formula, one from the Materials Project in space group C2/c.", "In r²SCAN, a gap as narrow as this crystal's is often half the real one, or less."]}, "run_times": {"this_property": ["Our DFT code, r²SCAN single point with Bader charges (10 atoms, 280 k-points): 51 s on 4 vCPUs (Intel Xeon)."]}}